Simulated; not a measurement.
{"formula": "BaPt4Zn6", "space_group": "P-6m2", "property": "orbital make-up of the electronic states", "method": {"name": "r²SCAN, with Löwdin's projections of the states", "program": "our DFT code", "known_error": "In our tests on 61 crystals, our DFT code and VASP agreed within 0.05 eV on a centre and 1 point on a share nine times in ten, but another choice of orbitals often changes a share by 10 to 60% of itself, and typically moves a centre by 0.1 eV, or by 0.3 for an early metal's d and 0.7 for a metal's p."}, "notes": ["Our DFT code projects the states on free atoms' orbitals, made orthogonal by Löwdin's method, and our own script averages over energy, so counts and shares are approximate.", "A shell's centre is the mean energy of the middle 80% of its filled states, over all its element's atoms, and its marks are the means around their 10% and 90% points. Its count includes its share of the bonds, so a formally empty shell has one too.", "In our tests against measurement (in arXiv:1505.05245 and arXiv:2007.11150), r²SCAN put the d states of Zn and Cd 1.6 to 3.2 eV too high.", "Energies are from the Fermi level, and states are counted down to −12 eV, or −17 for Ba 5p and Zn 3d. A shell may have gaps between its marks, so its centre is a mean and needn't be a level. Weight in a distant band can pull a mark far out, and the centre too.", "Densities of states are of both spins, and are converged to about 5%, except beside narrow peaks and in dips. Those at the Fermi level are averaged over about 0.1 eV, so beside a steep edge they take in its tail.", "The empty d shell of Ba is projected on for the shares, and not for the counts.", "The d shell of Ba is wide enough to take in part of the neighbours' states, so its weight at the Fermi level can be too high.", "These states are calculated without spin–orbit coupling, which would split Ba 5p and Pt 5d."], "caution": "Some of these results are doubtful; see the notes after them.", "structure": {"cell": {"a": 7.361, "c": 4.102}, "sites": [["Ba", "1a", 0, 0, 0], ["Pt", "1c", "1/3", "2/3", 0], ["Pt", "3k", 0.7948, 0.2052, 0.5], ["Zn", "3j", 0.534, 0.466, 0], ["Zn", "3k", 0.2043, 0.7957, 0.5]], "relaxed_in": "r²SCAN", "starting_structure": "a calculated one from the Alexandria database"}, "values": {"filled_shells": {"Ba 5p": {"electrons_per_atom": 6.0, "centre_eV": -12.94, "lower_mark_eV": -13.1, "upper_mark_eV": -11.8}, "Pt 5d": {"electrons_per_atom": 9.4, "centre_eV": -3.07, "lower_mark_eV": -5.3, "upper_mark_eV": -1.7}, "Zn 3d": {"electrons_per_atom": 10.0, "centre_eV": -7.19, "lower_mark_eV": -7.6, "upper_mark_eV": -6.6}}, "states_at_the_fermi_level_per_eV_per_atom": 0.36, "mean_states_per_eV_per_atom_in_ranges_from_the_fermi_level": {"−1.5 to 0 eV": 0.39, "−0.3 to 0 eV": 0.37, "0 to 0.3 eV": 0.31, "0 to 1.5 eV": 0.33}, "shares_at_the_fermi_level_percent": {"Pt 5d": 20, "Ba 5d": 14, "Zn 3d": 1, "the rest": 64}, "states_at_the_fermi_level_per_eV_per_atom_of_its_element": {"Ba 5d": 0.55, "Pt 5d": 0.2, "Zn 3d": 0.009}}, "ground_state": {"method": "r²SCAN", "program": "our DFT code", "energy_above_hull_meV_per_atom": 64, "magnetic_order": "none"}, "notes_on_the_results": {"notes": ["Within 1.5 eV of the Fermi level the density of states, per eV and atom and averaged over about 0.1 eV, is highest (0.70) at the lower end of that range. Within 1.5 eV of the Fermi level it is lowest (0.25) at −1.05 eV.", "The rest of the states lies in shells that aren't named, such as most elements' outer s, or in no orbital, as between the atoms. At the Fermi level it is so large that the named shells are a poor description. Most metals' empty p shells aren't projected on, so their neighbours' counts and shares take in part of that weight."]}, "run_times": {"this_property": ["Our DFT code, r²SCAN single point with density of states, 2 runs (11 atoms, 324 k-points, 1,936-point k-mesh for the density of states): 46 to 47 s each on 16 vCPUs (Intel Xeon).", "Of these, the runs added for the analysis of the shells (methods run: r²SCAN) used 13 vCPU-minutes.", "Of these, the runs added for the analysis of the Fermi level (methods run: r²SCAN) used 12 vCPU-minutes.", "A calculation may also rest on runs that weren't added for it."]}}